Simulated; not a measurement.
{"formula": "Ba2EuV2O8", "space_group": "R-3m", "property": "magnetic ground state among collinear orders", "method": {"name": "r²SCAN", "program": "dft", "known_error": "On compounds whose moments are Eu's in our tests, it told rightly whether a magnet has a net moment or is an antiferromagnet in 40 of 65, gave a net moment to 25 of the 51 antiferromagnets, and gave moments to all 6 that have no magnetic order. Its competing phases and elements may have used any of our builds. Put on one zero, their energies agreed within 0.13 meV per atom in nine of ten, but about one magnetic run in fifty ended in another state."}, "notes": ["The moments are spins alone, and a site's is that within a sphere whose radius is about 0.4 of its atom's shortest bond.", "r²SCAN can make the volume of a compound of divalent Eu 5% too small.", "r²SCAN puts europium's filled 4f states too high, so the real gap may be much wider than r²SCAN's."], "caution": "Some of these results are doubtful; see the notes after them.", "values": {"magnetic_order": "ferromagnetic", "kind_of_order_is_decided_in_this_method": false, "net_moment_μB_per_formula_unit": 7.0, "magnetisation_T": 0.41, "site_moments_μB": {"Eu": 6.74, "V": 0.04}, "list_of_orders": [{"order": "parallel spins", "energy_meV_per_magnetic_atom": 0}, {"order": "spins opposed in none of the Eu–Eu pairs at 5.73 Å and all at 7.74 Å", "energy_meV_per_magnetic_atom": 0.0}, {"order": "spins opposed in 2/3 of the Eu–Eu pairs at 5.73 Å and 1/3 at 7.74 Å", "energy_meV_per_magnetic_atom": 2.2}, {"order": "spins opposed in 2/3 of the Eu–Eu pairs at 5.73 Å and 2/3 at 7.74 Å", "energy_meV_per_magnetic_atom": 2.2}]}, "structure": {"cell": {"a": 5.727, "c": 21.003}, "sites": [["Ba", "6c", 0, 0, 0.2029], ["Eu", "3a", 0, 0, 0], ["V", "6c", 0, 0, 0.4027], ["O", "6c", 0, 0, 0.3224], ["O", "18h", 0.1694, 0.8306, 0.0962]], "relaxed_in": "r²SCAN", "starting_structure": "a calculated one from the Open Quantum Materials Database"}, "ground_state": {"method": "r²SCAN", "program": "dft", "energy_above_hull_meV_per_atom": 37}, "notes_on_the_results": {"notes": ["By their coarse meshes of k-points, the list's energies can be several meV off.", "The magnetic order is undecided, since the lowest states are too close to rank with confidence. One of them has opposed spins and no net moment, and the values are for another.", "This is the lowest state found from four collinear starts. The list's distances and energies, per Eu, are from rougher runs with fewer k-points, on the structure relaxed from parallel spins. With the full k-points, and relaxed only where that promised a gain, the best other state lies within 0.1 meV per Eu of it."]}}